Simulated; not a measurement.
{"formula": "CaZr(AsO4)2", "space_group": "I-4m2", "property": "lattice thermal conductivity", "of": {"temperature_K": 300}, "method": {"name": "the phonons' Boltzmann equation with three-phonon, four-phonon and isotope scattering, and wave-like tunnelling between branches, on forces from r²SCAN", "program": "The DFT code, phono3py 4.13 and FourPhonon 1.3, with our own scripts for the force constants", "known_error": "In our test of r²SCAN near 300 K on 44 crystals that are bonded in three dimensions, it lay typically 13% above single crystals' measured values and 50% above polycrystals', and one in ten was off by a factor of 2."}, "notes": ["The crystal is taken as perfectly ordered, and any mixing of its elements on one kind of site, as in a solid solution, would usually lower the conductivity, and greatly if their masses differ widely.", "The conductivity is a mean over directions, for the perfect lattice as it is at 0 K, whether or not that survives to this temperature.", "The force constants were fitted to the forces in 118 randomly displaced supercells, with Born charges found by perturbation theory with r²SCAN.", "The strongest bonds set the cubic forces' share, which says little of a loosely held atom.", "The carriers' medians are weighted by the heat that each mode carries, and that of the free path needn't be the product of the other two. These medians follow whichever modes still carry the heat, so more scattering can raise them.", "Branches are counted from the lowest at each wavevector.", "The phonons' mesh has 686 wavevectors, and a listed mode's share of the heat is that of all its equivalent wavevectors together. The modes nearest Γ also stand for the longer waves that the mesh misses, so their shares, and those of the lowest frequencies, depend on the mesh.", "Tunnelling between branches is in the conductivity, and is left out of the shares of the heat and of the medians.", "An element's sites are numbered in the order in which the structure lists them.", "Wavevectors q are in the reciprocal axes of the conventional cell.", "The remaining notes are on the crystal's structure and ground state.", "The gap in r²SCAN is typically 20 to 30% too narrow, by our tests."], "values": {"conductivity_W_per_m_K": 9.0, "conductivity_by_axis_W_per_m_K": {"a": 7.7, "b": 7.7, "c": 12}, "isotopically_pure_conductivity_W_per_m_K": 9.0, "conductivity_in_100_nm_grains_W_per_m_K": 6.2, "conductivity_by_axis_within_one_100_nm_grain_W_per_m_K": {"a": 5.3, "b": 5.3, "c": 8.0}, "frequency_below_which_heat_is_carried_in_100_nm_grains_cm-1": {"50%": 99, "90%": 221}, "percent_of_heat_by_the_lowest_three_branches_in_100_nm_grains": 60, "lattice_thermal_diffusivity_mm2_per_s": 3.7, "isochoric_heat_capacity_MJ_per_m3_K": 2.43, "heat_carriers": {"median_free_path_nm": 31, "median_speed_km_per_s": 3.7, "median_lifetime_ps": 7.5, "percent_of_heat_capacity_that_carries_half_the_heat": 1.5}, "frequency_below_which_heat_is_carried_cm-1": {"50%": 81, "90%": 194}, "percent_of_heat_by_frequency_cm-1": {"0 to 50": 20, "50 to 100": 43, "100 to 150": 17, "150 to 200": 10, "200 to 250": 4, "250 to 300": 2, "over 300": 4}, "percent_of_heat_by_branch": {"1": 32, "2": 23, "3": 15, "4": 6, "5": 3, "6": 6, "7 to 36": 16}, "modes_that_carry_the_most_heat": [{"branch": 3, "at": "q = (1/7, 0, 1/7)", "equivalent_wavevectors": 8, "frequency_cm-1": 81, "speed_km_per_s": 7.8, "lifetime_ps": 12, "percent_of_heat": 4.3}, {"branch": 2, "at": "q = (1/7, 0, 0)", "equivalent_wavevectors": 4, "frequency_cm-1": 27, "speed_km_per_s": 4.0, "lifetime_ps": 71, "percent_of_heat": 3.6}, {"branch": 1, "at": "q = (1/7, 0, 0)", "equivalent_wavevectors": 4, "frequency_cm-1": 16, "speed_km_per_s": 2.3, "lifetime_ps": 200, "percent_of_heat": 3.3}, {"branch": 3, "at": "q = (0, 0, 1/7)", "equivalent_wavevectors": 2, "frequency_cm-1": 68, "speed_km_per_s": 8.7, "lifetime_ps": 21, "percent_of_heat": 3.1}, {"branch": 1, "at": "q = (1/7, 0, 1/7)", "equivalent_wavevectors": 8, "frequency_cm-1": 34, "speed_km_per_s": 3.5, "lifetime_ps": 40, "percent_of_heat": 3.0}, {"branch": 3, "at": "q = (1/7, 0, 0)", "equivalent_wavevectors": 4, "frequency_cm-1": 51, "speed_km_per_s": 7.2, "lifetime_ps": 14, "percent_of_heat": 2.4}, {"branch": 3, "at": "q = (1/7, 1/7, 1/7)", "equivalent_wavevectors": 8, "frequency_cm-1": 89, "speed_km_per_s": 7.3, "lifetime_ps": 7.2, "percent_of_heat": 2.0}, {"branch": 2, "at": "q = (1/7, 0, 1/7)", "equivalent_wavevectors": 8, "frequency_cm-1": 48, "speed_km_per_s": 4.6, "lifetime_ps": 14, "percent_of_heat": 1.8}], "heat_capacity_weighted_anharmonic_linewidth_percent_of_frequency": 1.6, "cubic_forces_at_classical_thermal_displacements_percent_of_harmonic": 14, "four_phonon_percent_of_heat_carrying_phonons_scattering": 6, "tunnelling_percent_of_conductivity": 4}, "structure": {"cell": {"a": 6.945, "c": 6.153}, "sites": [["Ca", "2a", 0, 0, 0], ["Zr", "2c", 0, 0.5, 0.25], ["As", "2b", 0, 0, 0.5], ["As", "2d", 0, 0.5, 0.75], ["O", "8i", 0.1916, 0, 0.6693], ["O", "8i", 0.3234, 0, 0.0622]], "relaxed_in": "r²SCAN", "starting_structure": "a calculated one, made by putting other elements into a structure from the Materials Project or the Crystallography Open Database and relaxing it with the learned potential PET-OMat"}, "ground_state": {"method": "r²SCAN", "program": "dft", "energy_above_hull_meV_per_atom": 9, "magnetic_order": "none"}, "notes_on_the_results": {"notes": ["The conductivity would be 8% higher without four-phonon scattering, and unchanged in the relaxation-time approximation.", "Our own correction for the longest sound waves, which phono3py's mesh samples poorly, gives 12% of the conductivity.", "The grains' walls are taken to scatter every phonon. The conductivity in grains includes 0.37 W/(m K) of tunnelling, which was calculated again with the walls' scattering added to the modes' widths. The values by axis within one grain include tunnelling.", "Tunnelling isn't calculated again for the mean values without four-phonon scattering and with one isotope of each element, but is held at 0.37 W/(m K).", "By the fitted force constants, the lowest optical mode at Γ is 81 cm⁻¹, moving the atoms mostly perpendicular to c, with 100% of its kinetic energy on O (58% on O2 and 42% on O1); and the lowest mode of the waves that double the cell, at the zone-boundary point q = (0, 0, 1), is 70 cm⁻¹, moving the atoms mostly perpendicular to c, with 37% of its kinetic energy on As (25% on As2 and 11% on As1), 26% on O (19% on O2), 24% on Zr and 13% on Ca. A mode can be low because its atoms are heavy, so these shares needn't show which atom is held most loosely.", "A separate calculation of its harmonic spectrum, by frozen waves, found no imaginary mode at its own wavevectors."]}, "run_times": {"this_property": ["Drawing of randomly displaced supercells: 2 s on 4 vCPUs (AMD EPYC).", "r²SCAN single point, 62 runs: from 12 s (36 atoms, 2×2×2 k-mesh) to 29 s (48 atoms, 2×2×2 k-mesh) on 4 vCPUs (AMD EPYC), summing to 20 min.", "r²SCAN single point, 60 runs: from 7 s (60 atoms, 6 k-points) to 14 s (60 atoms, 9 k-points) on 16 vCPUs (AMD EPYC), summing to 9.5 min.", "r²SCAN DFPT permittivity and Born charges with their ground state (12 atoms, 4×4×4 k-mesh, further k-points of its own for the field's response): 18 s on 4 vCPUs (Intel Xeon 6975P-C).", "phono3py and FourPhonon, phonon Boltzmann transport with three-phonon scattering and randomly sampled four-phonon processes, after a fit of force constants to given forces (12 atoms, 686 three-phonon q-points): 3.6 min on 16 vCPUs (AMD EPYC).", "Together these used 4.9 vCPU-hours."]}}